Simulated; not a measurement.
{"formula": "CsCdBr3", "space_group": "P6_3/mmc", "property": "point defect", "of": {"defect": "Ba on Cs's site"}, "method": {"name": "r²SCAN+rVV10 supercell at one k-point, searched from several starting structures in PBEsol, corrected for its size, and set against HSE06's band edges", "program": "VASP 6.6.1, with our DFT code for the band edges and the permittivity, and pydefect 0.10.1 for the correction"}, "notes": ["Charges from +1 to −1 were calculated, in a supercell of 50 atoms whose images lie 10.1 Å apart. There, at one mean-value k-point, away from Γ, VASP relaxed twelve defect structures with PBEsol, and then, with r²SCAN+rVV10, the best at each charge that the defect held. A relaxation stops, often at its first step in the second functional, once it is predicted to gain under 4 meV more in the first or 8 meV in the second, and that gain is counted. One that runs out of steps may have up to 50 meV left. The size correction (after Kumagai and Oba) uses a static permittivity of 6.8 to 10.9 by axis.", "The remaining notes are on the crystal's structure and ground state.", "The gap of a halide in r²SCAN+rVV10 is typically 25 to 35% too narrow, by our tests."], "caution": "Some of these results are doubtful; see the notes after them.", "values": {"host_band_gap_eV": 4.12, "stable_charges": [1, 0, -1], "transition_levels": [{"charges": "+1/0", "above_valence_band_eV": 3.21, "below_conduction_band_eV": 0.91, "kind": "electron localised at the defect"}, {"charges": "0/-1", "above_valence_band_eV": null, "below_conduction_band_eV": null}], "formation_energy_with_fermi_level_at_valence_band_top_eV": {"+1": -1.68, "0": 1.53, "-1": 5.25}, "formation_energy_with_fermi_level_in_mid_gap_eV": 0.38, "growth_for_these_energies": {"favours_the_defect": "most", "chemical_potentials_from_elements_at_0_K_eV": {"Ba": -4.52, "Cs": -2.77}, "in_equilibrium_with": ["elemental Cd", "solid CdBr₂ from the Materials Project", "solid BaBr₂ from the Materials Project"]}, "unpaired_electrons": {"+1": 0, "0": 1, "-1": 0}, "capture_of_a_carrier": {"charge_before": 0, "captures": "hole", "zero_phonon_line_eV": 3.21, "relaxation_energy_eV": 1.43, "mean_phonon_energy_meV": 12, "huang_rhys_factor": 117.0, "classical_barrier_to_nonradiative_capture_eV": 0.55, "emission_peak_if_radiative_eV": 1.78, "emission_width_at_300_K_eV": 0.65}}, "structure": {"cell": {"a": 7.637, "c": 6.656}, "sites": [["Cs", "2c", "1/3", "2/3", 0.25], ["Cd", "2a", 0, 0, 0], ["Br", "6h", 0.8321, 0.6642, 0.25]], "relaxed_in": "r²SCAN+rVV10", "starting_structure": "a measured one from the Crystallography Open Database"}, "ground_state": {"method": "r²SCAN+rVV10", "program": "our DFT code", "energy_above_hull_meV_per_atom": 0, "magnetic_order": "none"}, "notes_on_the_results": {"notes": ["Aligned by the mean electrostatic potential, HSE06's valence-band top lies 0.41 eV below r²SCAN+rVV10's, and its conduction-band bottom 0.19 eV above r²SCAN+rVV10's, whose gap is 3.51 eV with the supercell's settings. Unless it is said below, a deep level stays put while those edges move, so its depth changes by that edge's shift.", "At the level (+1/0) the electron is localised on a single Cd (one with 6 Br neighbours). Its energy is taken from the orbital that it fills, in the distorted cell with that orbital empty, since r²SCAN would spread it out, and moves with the conduction-band bottom from r²SCAN to HSE06. The level (0/−1) isn't settled, since if the localised electron comes out too deep, it comes out too near the conduction band. The crossing (+1/−1) doesn't depend on that, and lies 3.47 eV above the valence-band top.", "At a charge of +1, it has 9 Br at 3.46 to 3.72 Å, where Cs had 12 Br at 3.82 to 3.98 Å (of which 3 Br are now 4.47 to 4.56 Å away), and lies 0.6 Å off the site. At a charge of −1, it has 9 Br at 3.10 to 3.95 Å, where Cs had 12 Br at 3.82 to 3.98 Å (of which 3 Br are now 4.33 to 4.89 Å away), and lies 0.8 Å off the site, and one Br atom has moved 1.5 Å towards the defect's site. At a charge of 0 the defect has the localised electron. 50% of its orbital is on one Cd, with 42% in all on five Br nearby. The Cd's 6 bonds to Br, of 2.74 to 2.82 Å, lengthen by between 0.15 and 0.52 Å. The Cd moves 0.21 Å relative to those neighbours.", "At a charge of 0 the defect can capture a hole from the valence-band top, which frees 3.21 eV. The atoms then move, by 11.9 amu^½ Å in mass-weighted distance, and give 1.43 eV to phonons, so the emission peaks at 1.78 eV. Of that relaxation, 0.30 eV is the correction for the cell's size, mostly for the ions' polarisation beyond it. The motion and its forces are only those within the cell. By the forces that set off that motion, the phonons' mean energy is 12 meV, and so the Huang–Rhys factor is 117. That makes the band 0.31 eV wide at half its height in the cold, and 0.65 eV at 300 K. The two states' parabolas cross 0.55 eV up, which is the classical barrier to capture without light. Any error in HSE06's gap passes into these energies. Stiff modes rule the phonons' mean energy, so the Huang–Rhys factor is a lower bound. The hole is taken from its band's edge, though by this method it first traps itself in this crystal, by 0.40 eV, which would lower the zero-phonon line by as much. In our tests in GaN, this method's emission peaks were 0.15 to 0.9 eV too low.", "By this method an electron also traps itself in the perfect crystal, by 0.41 eV, so no more than the rest of its depth binds it to the defect.", "These numbers aren't settled, and are only for information. Counted from the valence-band top, the runs put the level (0/−1) at 3.73 eV.", "Br₂ is taken as no richer than at 1000 K and 1 bar, and all else is at 0 K. With the Fermi level less than 1.68 eV above the valence-band top its energy is below zero, so it would form until it had pushed the Fermi level back.", "The charge 0 is stable by only 0.26 eV, which is within this method's error, so it may not be stable at all. Only the nearest neighbours are listed, so longer bonds may be left out. HSE06 often makes so wide a gap too narrow, by a few tenths of an eV or, in the widest, by over 2 eV, so levels may lie further from one edge or both than is given, and one just inside the true gap may be missed. The edges' error also passes into the formation energies of charged states, and of those with a shallow or localised carrier.", "The remaining notes are on the crystal's structure and ground state.", "The crystal's relaxation began in space group P6_3mc with 10 atoms in the primitive cell, and ended within 0.03 Å of the higher symmetry of space group P6_3/mmc."], "on_the_method": {"known_error": "Twenty donors' levels were 0.15 eV from measured ones on average, but the seven deeper than 0.1 eV were 0.4 off and the worst 1.4; formation energies were 0.5 eV off for Schottky and Frenkel pairs, nearly all in halides, and a like calculation of neutral oxygen vacancies was 0.8 eV off."}}, "run_times": {"this_property": ["Our DFT code, r²SCAN single point, 2 runs (10 atoms): 8 s (36 k-points) and 14 s (150 k-points) on 4 vCPUs (AMD EPYC).", "Our DFT code, r²SCAN single point with band energies, 2 runs (10 atoms, 36 k-points): 10 s (bands at 8 k-points) and 17 s (bands at 40 k-points) on 4 vCPUs (AMD EPYC).", "Our DFT code, HSE06 single point with band energies (10 atoms, 3×3×3 k-mesh, bands at 1 k-point): 64 s on 16 vCPUs (Intel Xeon).", "Our DFT code, r²SCAN single point with band energies (10 atoms, 80 k-points, bands at 4 k-points): 14 s on 4 vCPUs (Intel Xeon 6975P-C).", "Our DFT code, r²SCAN DFPT Γ-point phonons, permittivity and Born charges with their ground state (10 atoms, 36 k-points, further k-points of its own for the field's response): 2.8 min on 4 vCPUs (Intel Xeon Platinum 8175M).", "pydefect, finite-size charge corrections, 19 runs: 2 to 4 s each on 4 vCPUs (AMD EPYC), summing to 52 s.", "Its runs, timed or not, include those on the perfect crystal, and any on an element, but not those behind its hull of competing phases."]}}